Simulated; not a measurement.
{"molecule": "Zn(CH2tBu)Cl", "what": "The cross section and rate for the ionisation of chloro(neopentyl)zinc by electrons, with its polarisability, in the gas", "formula": "C5H11ClZn", "ligands": {"CH2tBu": "neopentyl"}, "about": "Each species is calculated as one molecule in vacuum, in its lowest form found. Molecules are chosen to fill series, and some have never been made.", "series": ["The ions of ZnClX, in the gas"], "method": {"structure": "The lowest form found of the neutral, a singlet, from starts that the learned potential OrbMol-v2 proposed. It was relaxed in ωB97X-D3(BJ), in PySCF.", "cross_section": "The binary-encounter-Bethe (BEB) model of Kim and Rudd (Phys. Rev. A 50, 3954), a formula with no fitted constant, on the binding and kinetic energies of Hartree–Fock orbitals from PySCF 2.15.1. Those are in def2-TZVP. The level with the largest share (99%) of the orbital that ωB97X-D3(BJ)'s ion lacks is moved to ωB97M-V's vertical ionisation energy, as is any that lies above that, and the others keep Hartree–Fock's energies, which are often too deep. The rates depend strongly on those levels, so they're rougher than the peak. It's the total over all the ions that a collision gives, but leaves out excitation followed by autoionisation. Orbitals of like energies are listed together. Atoms beyond Ne have that basis uncontracted, and SBKJC core potentials, after Huo and Kim (Chem. Phys. Lett. 319, 576). Ionisation from those cores is left out.", "on_G₀W₀'s_levels": "The same sum, on ωB97X-D3(BJ)'s orbitals in that basis, with their binding energies from PySCF's G₀W₀ (density-fitted, by analytic continuation), and with no level moved. Each estimates a band of the photoelectron spectrum, without spin–orbit coupling, though beyond about 20 eV a real band often breaks up into satellites. Levels that DFT puts deeper than 40 eV only keep DFT's energies, and are marked so. A level's make-up is Löwdin's, in the free atoms' orbitals.", "dipole_and_polarisability": "ωB97M-V without its VV10 term, in PySCF, with all electrons in x2c-TZVPPall and diffuse functions. The polarisability is the electronic part alone, from the dipole in small static fields."}, "checks_against_measurements": ["On 13 measured peak cross sections of main-group molecules (etchants, CO2 and halides of Si, Ga, Ge and Sn), BEB on Hartree–Fock's levels is off by a mean of 1.54 Å² (20.6%), and it misses the limits that were set beforehand (20% in values, 50% in their differences, and 85% of those with the right sign). Its mean signed error is -9.8%, and its largest is 3.71 Å². Its differences between related molecules are 38% off, and 10 of the 11 that are clearly not zero have the right sign. On those 13, BEB on G₀W₀'s levels is off by 22.7%, and misses the limits too. On 7 more (alcohols, oxides of nitrogen and C2H2), which are too few to judge, the two are off by 12.5% and 20.6%, or 16.1% and 19.5% with a rough value for SiMe4.", "The rates, and the cross sections away from the peak, aren't checked.", "On 240 measured photoelectron bands up to 20 eV, of 50 small closed-shell molecules with no metal (matched in order), G₀W₀ is off by a mean of 0.24 eV (1.6%) and at most 1.0 eV, which passes the limit of 3% that was set beforehand. On 58 measured first bands of closed shells, many with heavy atoms, G₀W₀ is off by a mean of 0.15 eV (1.3%) and at most 0.5 eV, which passes the limit of 3% that was set beforehand. Radicals' aren't checked.", "On 16 measured polarisabilities (of hydrides, halides, three metallocenes and OsO4), ωB97M-V is off by a mean of 0.31 Å³ (3.6%), which passes the limit of 6% that was set beforehand, as do its trends. It had no case like this one, so this counts as unchecked."], "vertical_ionisation_energy_eV": {"ωB97M-V": 9.97, "PBE0-D3(BJ)": 9.76, "r²SCAN-D4": 9.66, "B2GP-PLYP-D3(BJ)": 9.95}, "Hartree–Fock_orbitals_[binding_eV,kinetic_eV,electrons]": [[10.5, 32.2, 2, "moved to the ionisation energy"], [11.8, 26.0, 4], [12.6, 34.5, 4], [13.1, 33.6, 2], [13.3, 31.2, 2], [14.1, 28.7, 4], [14.9, 27.1, 2], [15.2, 26.5, 2], [16.6, 26.5, 4], [16.9, 26.6, 2], [19.9, 42.2, 2], [21.8, 261.2, 2], [22.2, 299.1, 8], [25.0, 45.6, 2], [25.5, 34.7, 4], [28.5, 20.5, 2], [30.2, 34.6, 2], [106.8, 151.2, 6], [159.0, 79.2, 2], [305.4, 435.9, 10]], "BEB_cross_section_Å²": {"10 eV": 0.0041, "12 eV": 0.305, "15 eV": 2.0, "20 eV": 6.13, "30 eV": 12.2, "50 eV": 17.4, "70 eV": 18.6, "100 eV": 18.3, "200 eV": 14.7, "500 eV": 8.87, "1000 eV": 5.48}, "its_peak": {"eV": 76, "Å²": 18.7}, "BEB_rate_coefficient_for_Maxwellian_electrons_m³_per_s": {"kT = 2 eV": {"value": 3e-16, "with_the_methods'_highest_and_lowest_ionisation_energies": [3e-16, 3.2e-16]}, "kT = 3 eV": {"value": 2.9e-15, "with_the_methods'_highest_and_lowest_ionisation_energies": [2.9e-15, 3e-15]}, "kT = 5 eV": {"value": 2.1e-14, "with_the_methods'_highest_and_lowest_ionisation_energies": [2.1e-14, 2.2e-14]}, "kT = 10 eV": {"value": 1.2e-13, "with_the_methods'_highest_and_lowest_ionisation_energies": [1.2e-13, 1.2e-13]}}, "on_G₀W₀'s_levels": {"G₀W₀_levels_[binding_eV,kinetic_eV,electrons,make-up]": [[10.1, 33.1, 2, "67% C 2p"], [11.2, 30.6, 4, "96% Cl 3p"], [11.8, 35.3, 4, "72% C 2p, 22% H 1s"], [12.3, 36.2, 2, "69% C 2p, 27% H 1s"], [12.7, 41.1, 2, "68% Cl 3p"], [13.3, 30.2, 4, "56% C 2p, 42% H 1s"], [14.0, 29.8, 2, "61% C 2p, 33% H 1s"], [14.3, 29.9, 2, "61% C 2p, 35% H 1s"], [15.5, 32.5, 4, "65% C 2p, 26% H 1s"], [15.7, 37.6, 2, "64% C 2p, 27% H 1s"], [17.3, 237.5, 2, "76% Zn 3d"], [17.4, 278.1, 4, "92% Zn 3d"], [17.5, 303.7, 4, "100% Zn 3d"], [18.1, 69.4, 2, "35% C 2p, 25% H 1s"], [21.8, 38.9, 2, "48% C 2s, 27% H 1s"], [22.5, 35.3, 4, "47% C 2s, 33% H 1s"], [24.0, 18.1, 2, "92% Cl 3s"], [25.9, 35.2, 2, "66% C 2s"], [91.0, 150.5, 6, "100% Zn 3p", "DFT's"], [138.3, 78.8, 2, "99% Zn 3s", "DFT's"], [279.6, 435.5, 10, "99% C 1s", "DFT's"]], "BEB_cross_section_Å²": {"12 eV": 0.436, "15 eV": 2.63, "20 eV": 7.22, "30 eV": 13.9, "50 eV": 19.4, "70 eV": 20.6, "100 eV": 20.1, "200 eV": 16.3, "500 eV": 9.86, "1000 eV": 6.1}, "its_peak": {"eV": 76, "Å²": 20.6}, "BEB_rate_coefficient_for_Maxwellian_electrons_m³_per_s": {"kT = 2 eV": 3.8e-16, "kT = 3 eV": 3.5e-15, "kT = 5 eV": 2.5e-14, "kT = 10 eV": 1.4e-13}, "agreement": "Its first level, at 10.10 eV, is 1% above ωB97M-V's vertical ionisation energy. Its peak is 10% above that on Hartree–Fock's levels, and its rate at kT = 3 eV is 23% above theirs."}, "in_ωB97M-V": {"dipole_moment_D": 2.99, "mean_polarisability_Å³": 15.2}, "atoms_in_ωB97X-D3(BJ)_Å": "Zn 0.000 0.000 0.000; C 1.325 -1.138 2.740; C 2.048 -1.475 1.427; C 3.546 -1.674 1.713; C 1.469 -2.775 0.848; C 1.866 -0.324 0.416; H 0.235 -1.034 2.584; H 1.695 -0.190 3.164; H 1.473 -1.928 3.494; H 4.093 -1.920 0.789; H 3.709 -2.493 2.434; H 3.990 -0.757 2.135; H 0.382 -2.687 0.670; H 1.947 -3.028 -0.113; H 1.621 -3.622 1.536; H 2.408 -0.549 -0.519; H 2.310 0.606 0.814; Cl -2.039 0.331 -0.432", "run_times": ["ωB97X-D3(BJ) relaxations of a neutral species, with its vibrations, and its single points in four functionals and with spin–orbit coupling, and its ions at that structure, its Hartree–Fock orbitals and its dipole in small fields, in PySCF (18 atoms): 811 s on 8 vCPUs (AMD EPYC).", "ωB97X-D3(BJ) single points of a neutral and its cation, with the neutral's Hartree–Fock orbitals and G0W0 levels, in PySCF (18 atoms): 102 s on 8 vCPUs (AMD EPYC)."]}